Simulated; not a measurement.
{"material": "amorphous Ge₁₅Se₆₈Te₁₇", "family": "selector and phase-change alloys", "design": {"base": "Se", "second": "Te", "second_percent": 17, "third": "Ge", "third_percent": 15, "fourth": null, "fourth_percent": 0}, "nominal_atomic_percent": {"Ge": 15.0, "Se": 68.0, "Te": 17.0}, "method": "One cell of this glass, which learned potentials quenched from the melt and DFT then relaxed. One cell's values scatter about the glass's. The melts were cooled under a load, which was chosen to bring six trial glasses near their measured densities. So fast a quench leaves more disorder than a real glass has, and the composition may really crystallise or unmix. VASP then calculated the cells in r²SCAN+rVV10 at one k-point, without spin. A cell counts as relaxed if no force is over 0.15 eV/Å. A learned potential proposes how the ions follow a strain or a field, and directions in which it slides are pinned. That can leave one cell's modulus a fifth too high. The moduli are Voigt's averages, an upper bound. Neighbours are counted within 0.4 Å of the sum of their covalent radii but not across four-membered rings, and their means are over the atoms. The mean bond length averages each kind of bond's median. The formation energy is from the elements' crystals and molecules, whose runs had their own cutoff and k-meshes, with no correction. The electrons' responses are plain r²SCAN's. The spectrum is of independent electrons on a finer mesh, with the empty bands raised by HSE06's shift. Tauc's line is fitted where α is 100,000 to 400,000 per cm. The index is at 1550 nm, from that spectrum alone. The index leaves out the defects' absorption, below the Tauc gap or under 0.25 eV in r²SCAN. A nearly gapless cell's index can be a fifth from the others'.", "check_against_measurements": {"summary": "Against measurements on chalcogenide films and glasses, this method's mean error, and its root-mean-square error in a change, were: density 3% low and 4% (32 cases, and 1 with no value); Young's modulus 14% low and 20% (32 cases); index 7% high and 11% (18 cases); dielectric constant κ 4% high and 24% (8 cases, and 2 with no value); Tauc gap 22% low and 29% (27 cases). Over amorphous materials of all sorts, they were 1% high and 2% for 50 bond lengths, and 1% high and 13% for 53 coordination numbers. Between like materials the Tauc gap did no better than predicting no change. There were too few cases to judge dielectric constant κ. No formation energy or thermal conductivity was compared.", "properties": {"density": {"bar": "met", "least_change_taken_as_resolved": "10%"}, "Young's modulus": {"bar": "missed, with an error in a change of 20%, against a bar of 13% and 44% for predicting no change", "least_change_taken_as_resolved": "22%"}, "refractive index": {"bar": "missed, with an error in a change of 11%, against a bar of 3.5% and 22% for predicting no change", "least_change_taken_as_resolved": "13%"}, "mean bond length": {"bar": "missed, with an error in a change of 2.7% among films, against a bar of 2% and 22% for predicting no change", "least_change_taken_as_resolved": "4%"}, "mean coordination number": {"bar": "missed, with an error in a change of 13% (15% among films), against a bar of 10% and 69% for predicting no change", "least_change_taken_as_resolved": "17%"}}, "failed": {"Tauc gap, between like materials": "an error in a change of 29%, against a bar of 9% and 24% for predicting no change"}}, "atoms_in_the_cell": {"Ge": 15, "Se": 68, "Te": 17}, "density_g_per_cm3": 4.53, "youngs_modulus_gpa": 14.374, "mean_coordination": 2.34, "mean_bond_length_angstrom": 2.445, "formation_energy_ev_per_atom": -0.043, "static_dielectric_constant": 9.754, "refractive_index": 2.806, "tauc_gap_ev": 1.344, "bulk_modulus_gpa": 11.461, "shear_modulus_gpa": 5.567, "electronic_dielectric_constant": 7.568, "hse06_gap_between_levels_at_gamma_ev": 1.524, "failures": [], "structure_from_the_learned_potential": {"cubic_cell_side_angstrom": 14.663, "positions_angstrom": {"Ge": [[13.796, 1.614, 6.44], [1.406, 8.262, 3.982], [13.433, 10.415, 2.754], [11.388, 9.039, 9.541], [4.945, 2.665, 13.693], [6.717, 5.441, 12.56], [10.016, 5.797, 9.007], [0.47, 1.69, 3.298], [10.4, 5.648, 1.353], [4.794, 13.986, 12.709], [2.861, 9.625, 0.765], [8.962, 3.043, 7.789], [3.71, 1.583, 2.246], [4.788, 10.574, 12.509], [5.622, 1.303, 8.152]], "Se": [[6.843, 3.063, 12.352], [12.995, 12.703, 2.258], [6.072, 13.451, 0.003], [2.321, 7.557, 1.871], [13.931, 9.453, 0.623], [3.72, 8.671, 13.406], [10.043, 3.342, 0.65], [3.815, 4.681, 14.134], [11.773, 10.833, 8.04], [3.685, 0.41, 7.109], [5.756, 1.68, 1.024], [6.681, 11.261, 13.806], [0.854, 6.258, 13.887], [14.077, 12.67, 12.096], [12.765, 2.761, 12.631], [4.34, 2.671, 9.643], [3.145, 8.036, 5.637], [8.518, 7.147, 1.473], [5.416, 10.057, 10.245], [0.892, 0.006, 9.19], [0.089, 14.155, 7.063], [6.776, 13.333, 6.093], [8.804, 3.979, 9.976], [10.437, 3.229, 13.021], [8.399, 7.742, 5.46], [4.594, 13.673, 5.389], [5.233, 6.667, 11.103], [6.733, 14.083, 9.152], [13.144, 1.098, 14.244], [3.168, 12.298, 12.545], [0.623, 9.848, 7.836], [4.364, 10.78, 2.147], [1.732, 10.911, 9.623], [12.073, 0.925, 4.91], [12.039, 6.806, 0.14], [9.725, 11.856, 8.691], [11.523, 9.412, 3.78], [3.322, 1.179, 12.838], [13.107, 7.423, 9.171], [11.762, 12.211, 0.244], [2.982, 13.991, 2.053], [1.441, 14.188, 3.824], [14.237, 6.757, 4.207], [11.278, 5.214, 3.527], [9.261, 8.063, 9.002], [0.571, 3.044, 5.235], [1.687, 2.734, 1.551], [8.966, 6.211, 12.461], [12.826, 1.552, 2.703], [8.176, 0.043, 4.727], [4.174, 2.391, 4.431], [6.915, 2.643, 6.641], [6.792, 14.402, 11.485], [10.241, 1.015, 7.899], [13.036, 2.834, 8.323], [11.546, 9.752, 11.815], [9.51, 8.923, 0.199], [3.915, 4.471, 8.2], [5.803, 5.822, 0.081], [10.023, 4.937, 6.781], [0.985, 11.013, 0.255], [0.336, 5.838, 11.667], [0.461, 3.969, 8.643], [13.566, 14.195, 10.402], [3.796, 4.677, 4.038], [11.963, 5.726, 10.348], [0.718, 10.531, 4.102], [13.842, 10.418, 11.49]], "Te": [[13.9, 5.142, 0.829], [7.015, 9.699, 4.941], [12.699, 8.155, 5.672], [10.222, 12.851, 10.969], [10.862, 14.484, 14.31], [4.041, 11.72, 8.899], [5.775, 6.15, 8.675], [1.623, 7.529, 7.645], [10.224, 0.965, 10.479], [1.198, 3.469, 10.995], [8.391, 8.706, 12.583], [7.378, 4.441, 2.904], [9.816, 12.843, 4.112], [8.199, 11.148, 2.765], [5.221, 8.459, 3.1], [9.64, 3.271, 3.944], [6.035, 5.885, 4.858]]}}, "structure_relaxed_by_dft": {"cubic_cell_side_angstrom": 14.679, "positions_angstrom": {"Ge": [[14.093, 1.487, 6.673], [1.496, 8.155, 4.273], [13.367, 10.147, 2.92], [11.423, 9.13, 9.492], [4.815, 2.713, 13.52], [6.539, 5.481, 12.464], [10.137, 5.857, 8.752], [0.558, 1.597, 3.37], [10.384, 5.626, 1.136], [4.691, 13.997, 12.634], [2.876, 9.669, 1.003], [9.031, 3.055, 7.699], [3.708, 1.569, 2.177], [4.637, 10.611, 12.639], [5.663, 1.375, 8.134]], "Se": [[6.756, 3.117, 12.217], [12.712, 12.442, 2.657], [6.04, 13.563, 14.593], [2.347, 7.561, 2.075], [13.971, 9.427, 0.727], [3.692, 8.693, 13.645], [9.942, 3.455, 0.136], [3.669, 4.715, 14.036], [11.853, 11.048, 8.154], [3.637, 0.585, 7.215], [5.674, 1.759, 0.834], [6.564, 11.304, 13.882], [0.83, 6.421, 13.924], [13.948, 12.502, 12.351], [13.028, 2.463, 12.748], [4.318, 2.809, 9.555], [3.314, 8.194, 5.859], [8.445, 7.048, 1.305], [5.138, 10.048, 10.343], [0.814, 0.155, 9.732], [0.361, 14.14, 7.539], [6.517, 13.366, 5.852], [8.862, 4.124, 9.825], [10.865, 3.657, 12.721], [8.518, 7.553, 5.233], [4.286, 13.856, 5.377], [4.95, 6.623, 11.049], [6.706, 14.081, 9.054], [12.92, 1.259, 0.007], [3.021, 12.328, 12.72], [0.65, 9.966, 7.936], [4.391, 10.843, 2.351], [1.574, 11.203, 9.712], [12.643, 0.293, 5.165], [11.989, 6.901, 14.677], [9.785, 12.053, 8.732], [11.582, 8.792, 3.719], [3.228, 1.191, 12.654], [13.219, 7.58, 9.141], [11.802, 12.155, 0.445], [3.085, 13.961, 2.006], [1.458, 14.067, 3.721], [14.549, 6.452, 4.708], [11.336, 5.127, 3.264], [9.405, 8.128, 8.681], [0.857, 2.837, 5.38], [1.649, 2.709, 1.574], [8.729, 6.348, 12.186], [12.845, 1.465, 3.12], [7.701, 14.672, 4.211], [4.284, 2.398, 4.327], [6.962, 2.665, 6.599], [6.703, 14.344, 11.393], [10.368, 1.069, 7.93], [13.131, 2.912, 8.32], [11.456, 9.701, 11.825], [9.312, 8.897, 0.095], [4.019, 4.514, 7.978], [5.679, 5.79, 0.007], [10.114, 4.872, 6.566], [0.983, 11.038, 0.49], [0.3, 6.055, 11.694], [0.507, 4.134, 8.583], [13.471, 14.095, 10.713], [4.014, 4.658, 3.693], [12.046, 5.779, 10.144], [0.598, 10.358, 4.32], [13.775, 10.26, 11.655]], "Te": [[13.855, 5.303, 0.818], [7.391, 9.698, 4.594], [12.74, 7.848, 5.792], [10.171, 13.007, 11.039], [10.778, 14.425, 0.093], [3.943, 11.916, 9.104], [5.785, 6.224, 8.697], [1.887, 7.754, 7.932], [10.112, 1.129, 10.485], [1.264, 3.745, 10.947], [8.132, 8.805, 12.475], [7.494, 4.213, 2.78], [9.696, 13.127, 4.093], [8.748, 11.115, 2.5], [5.272, 8.433, 3.136], [9.807, 3.095, 3.702], [6.276, 5.875, 4.685]]}}, "run_times": ["melt and quench on a learned NEP in LAMMPS, and an anneal on PET-MAD-S 1.6, 6 runs (100 atoms): 635 to 1,607 s each on 4 vCPUs (AMD EPYC, Intel Xeon).", "r²SCAN+rVV10 relaxation in VASP, 6 runs (100 atoms): 881 to 2,766 s each on 16 vCPUs (AMD EPYC).", "r²SCAN response to a field in VASP, 4 runs (100 atoms): 2,688 to 4,163 s each on 16 vCPUs (AMD EPYC).", "r²SCAN+rVV10 force constants in VASP, 4 runs (100 atoms): 516 to 1,715 s each on 16 vCPUs (AMD EPYC, Intel Xeon).", "r²SCAN+rVV10 elastic constants in VASP, 6 runs (100 atoms): 985 to 2,025 s each on 16 vCPUs (AMD EPYC).", "HSE06 levels in VASP, 4 runs (100 atoms): 237 to 325 s each on 16 vCPUs (AMD EPYC).", "r²SCAN optical spectrum in VASP, 4 runs (100 atoms): 636 to 1,397 s each on 16 vCPUs (AMD EPYC)."]}